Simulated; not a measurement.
{"conductor": "CuAl2 (θ phase)", "boundary": "Σ5 (310)[001] symmetric tilt boundary", "disorientation_deg": 36.9, "guest": "Sn in place of Al", "series": ["The resistance that guests add to the Σ5 (310)[001] symmetric tilt boundary of CuAl2 (θ phase)", "The resistance that Sn adds to conductors' grain boundaries"], "method": "Landauer transmission at zero bias between two semi-infinite perfect crystals, from plane-wave PAW DFT in our DFT code, in r²SCAN, PBEsol and LAK (the meta-GGA of Lebeda, Aschebrock and Kümmel), all on one structure. The junction's potential comes from a slab of 162 atoms, with about 15 Å or more of each crystal, k-points that span 38 Å or more, a Gaussian smearing of 0.1 eV and no search for lower electronic states. Each crystal's potential comes from a bulk run of its own. The plane waves fade out smoothly around 450 eV in r²SCAN, 360 eV in PBEsol and 570 eV in LAK. The conductance per area, G, is averaged over the electrons' energies at 300 K, with the atoms at rest, and is summed over 1,469 inequivalent k-points in r²SCAN, which the program refined. With G₁ and G₂ the perfect crystals' ballistic conductances, the specific resistance is 1/G − (1/G₁ + 1/G₂)/2, a formula that takes the arriving electrons' directions to be randomised. 1 fΩ m² is 10⁻¹⁵ Ω m². Those sizes and methods are of the cell with 2.2 guests per nm². The clean boundary has the same cutoffs, in its own repeat.", "structure_found_by": "The clean boundary is flat, ordered and at 0 K. 829 trials on interatomic potentials, ranked by the learned potential PET-MAD, proposed its forms, at the crystal's own composition. r²SCAN relaxed the best in a periodic bicrystal, whose boundaries are about 13 Å apart, and this is the lowest that ended soundly, or the simplest that ties with it. It was then set between two perfect crystals at r²SCAN's lattice, which were held at the offset of that bicrystal's grains, and r²SCAN relaxed the 21 Å between them again, in a slab with about 7 Å or more of each. At 1.1 guests per nm², a learned potential proposed the guest's sites, r²SCAN relaxed 7 of them, and the lowest sound one was taken. Each denser cell starts from that site in a smaller repeat, with no new search, so it needn't be the lowest form at its coverage, and whether it would form wasn't calculated. Every cell was relaxed as a bicrystal with guests at one of its two boundaries, whose grains could part and slide, and then between perfect crystals as the clean one was. The guests are an ordered array, and not a random one. The dilute guest had no moment over 0.1 μB, so no cell has spin.", "tests": "On 15 ordered grain boundaries in 11 conductors, 25 Å of each crystal in the slab changed the resistance by at most 0.5%. Relaxing a region about 10 Å thicker around each of those boundaries changed its resistance by at most 2%. As a second code, SIESTA with TBtrans repeated 200 of our smaller ordered boundaries in PBEsol, on the same structures and by the same formula. Of those, 95 had a guest, and 183 were drawn at random. It gave no result on 2 more. Our DFT code's whole resistance differed from SIESTA's by a median 1.3%, and by at most 20%. In seven null tests, in which the guest was the host's own atom in a shaken supercell, the resistance came within 1.5% of the clean boundary's, and our margin for a real change is twice that. Without the refined run, what the guests add in the main method moved by a median 0.2% of the clean boundary's resistance, and by at most 3%, in 51 cells of 19 cases. A null test at copper's coherent twin was then 3.6% off, so without that run the margin is 7% at a boundary that reflects under a tenth.", "lab_check": "We found no usable measurement of what a known amount of an impurity adds to a boundary's resistance. On elemental metals' clean boundaries this method missed its lab check, as in earlier studies, since real polycrystals resisted up to several times as much.", "doubts": ["Some of these results are doubtful; see the notes after them."], "the_dilute_site": {"about": "In r²SCAN, PBEsol and RPBE, on r²SCAN's structures, scaled to each method's lattice, at a fixed length and at 0 K. A negative energy favours the boundary over the guest's lowest such site in the bulk. In 20 tests, twice the area moved such an energy by about 0.04 eV on average (3 to 6% of the mean size), and by 0.2 eV at most. The lab check above isn't of these energies.", "sort": "in place of Al", "distance_from_the_boundary's_plane_A": 0.0, "segregation_energy_eV": {"r²SCAN": -0.27, "PBEsol": -0.25, "RPBE": -0.26}}, "by_coverage": [{"guests_per_nm2": 1.1, "guests'_spacing_along_their_rows_and_between_those_A": [9.6, 9.5], "doubts": ["Some of these results are doubtful; see the notes after them."], "results": {"r²SCAN": {"specific_resistance_fOhm_m2": 0.526, "conductance_per_fOhm_m2": 0.6229, "perfect_crystal's_ballistic_conductance_per_fOhm_m2": 0.926, "percent_of_channels_reflected": 32.8, "program's_estimate_of_the_k_sum's_error_in_the_conductance_percent": 0.7}, "PBEsol": {"specific_resistance_fOhm_m2": 0.478, "conductance_per_fOhm_m2": 0.6565, "perfect_crystal's_ballistic_conductance_per_fOhm_m2": 0.956, "percent_of_channels_reflected": 31.4, "program's_estimate_of_the_k_sum's_error_in_the_conductance_percent": 0.6}, "LAK": {"specific_resistance_fOhm_m2": 0.544, "conductance_per_fOhm_m2": 0.6088, "perfect_crystal's_ballistic_conductance_per_fOhm_m2": 0.91, "percent_of_channels_reflected": 33.1, "program's_estimate_of_the_k_sum's_error_in_the_conductance_percent": 0.7}}, "clean_boundary's_specific_resistance_fOhm_m2": {"r²SCAN": 0.502, "PBEsol": 0.447, "LAK": 0.524}, "added_resistance_fOhm_m2": {"r²SCAN": 0.024, "PBEsol": 0.03, "LAK": 0.02}, "added_as_percent_of_the_clean": {"r²SCAN": 5, "PBEsol": 7, "LAK": 4}, "agreement": "All 3 methods with a value have it raise the resistance, by 4% to 7%.", "in_r²SCAN": {"guest's_neighbours_within_1.25_times_its_shortest_bonds_A": {"Al": [2.79, 2.79, 2.94, 2.94, 3.04, 3.13, 3.16, 3.29, 3.29, 3.45, 3.45], "Cu": [2.89, 2.89, 2.94, 2.94]}, "widening_over_the_clean_boundary_A": 0.05, "grains'_slide_from_the_start_A": 0.0, "largest_change_in_a_distance_under_3.5_A_from_the_start_A": 0.03, "guest's_Bader_charge_e": -0.42}, "notes_on_the_results": {"doubts": ["In r²SCAN and PBEsol and LAK this cell or the clean one lacks the second, refined self-consistent run, so their difference is less sure."]}}, {"guests_per_nm2": 2.2, "guests'_spacing_along_their_rows_and_between_those_A": [4.8, 9.5], "doubts": ["Some of these results are doubtful; see the notes after them."], "results": {"r²SCAN": {"specific_resistance_fOhm_m2": 0.544, "conductance_per_fOhm_m2": 0.6153, "perfect_crystal's_ballistic_conductance_per_fOhm_m2": 0.925, "percent_of_channels_reflected": 33.5, "program's_estimate_of_the_k_sum's_error_in_the_conductance_percent": 0.7}, "PBEsol": {"specific_resistance_fOhm_m2": 0.504, "conductance_per_fOhm_m2": 0.6453, "perfect_crystal's_ballistic_conductance_per_fOhm_m2": 0.956, "percent_of_channels_reflected": 32.5, "program's_estimate_of_the_k_sum's_error_in_the_conductance_percent": 0.6}, "LAK": {"specific_resistance_fOhm_m2": 0.561, "conductance_per_fOhm_m2": 0.602, "perfect_crystal's_ballistic_conductance_per_fOhm_m2": 0.909, "percent_of_channels_reflected": 33.8, "program's_estimate_of_the_k_sum's_error_in_the_conductance_percent": 0.7}}, "clean_boundary's_specific_resistance_fOhm_m2": {"r²SCAN": 0.502, "PBEsol": 0.447, "LAK": 0.524}, "added_resistance_fOhm_m2": {"r²SCAN": 0.042, "PBEsol": 0.057, "LAK": 0.037}, "added_as_percent_of_the_clean": {"r²SCAN": 8, "PBEsol": 13, "LAK": 7}, "agreement": "All 3 methods with a value have it raise the resistance, by 7% to 13%.", "in_r²SCAN": {"guest's_neighbours_within_1.25_times_its_shortest_bonds_A": {"Al": [2.84, 2.84, 2.96, 2.96, 3.08, 3.08, 3.11, 3.37, 3.37, 3.37, 3.37], "Cu": [2.92, 2.92, 2.92, 2.92]}, "widening_over_the_clean_boundary_A": 0.1, "grains'_slide_from_the_start_A": 0.0, "largest_change_in_a_distance_under_3.5_A_from_the_start_A": 0.13, "guest's_Bader_charge_e": -0.34}, "notes_on_the_results": {"doubts": ["In r²SCAN and PBEsol and LAK this cell or the clean one lacks the second, refined self-consistent run, so their difference is less sure."]}}], "the_boundary": {"about": "In r²SCAN, for the clean boundary in the periodic bicrystal. A bond joins unlike atoms within 3.2 Å. An atom is disturbed if its neighbours lie, as a root mean square, over a tenth of the shortest bond from their places in either grain.", "lattice_constants_A": [6.001, 6.001, 4.8], "energy_J_m2": 0.273, "excess_volume_A3_per_A2": 0.07, "repeat's_area_A2": 45.5, "the_boundary's_plane_is": "a mirror", "disturbed_atoms_per_nm2": 22.0, "net_bonds_missing_per_nm2": 0.0, "shortest_distances_A": {"bicrystal": {"Al–Al": 2.64, "Al–Cu": 2.38, "Cu–Cu": 2.35}, "bulk": {"Al–Al": 2.7, "Al–Cu": 2.56, "Cu–Cu": 2.4}}}, "structure_at_2.2_guests_per_nm2": {"guest's_place_among_the_atoms_between_counted_from_0": 35, "repeat_in_the_plane_A": [[4.7997, 0.0, 0.0], [2.3999, 9.4891, 0.0]], "lower_crystal": {"fills_the_heights_below_A": 2.876, "vectors_A": [[4.7997, 0.0, 0.0], [-2.3999, 9.4891, 0.0], [-2.3999, 3.7956, 1.8978]], "atoms_A": [["Cu", 5.993, 8.536, 3.825], ["Cu", 8.393, 8.536, 3.825], ["Al", 4.793, 5.085, 5.982], ["Al", 7.193, 10.09, 5.463], ["Al", 4.793, 8.277, 6.067], ["Al", 7.193, 6.898, 5.378]]}, "atoms_between_A": [["Al", 4.793, 3.104, 3.483], ["Al", 4.793, 6.301, 3.556], ["Cu", 5.994, 8.541, 3.819], ["Cu", 3.592, 8.541, 3.82], ["Al", 2.393, 1.287, 4.089], ["Al", 2.393, 4.484, 4.173], ["Al", 2.393, 6.908, 5.367], ["Al", 4.793, 0.602, 5.466], ["Cu", 1.194, 2.839, 5.722], ["Cu", 3.593, 2.839, 5.722], ["Al", 4.793, 5.083, 5.97], ["Al", 4.793, 8.297, 6.061], ["Al", 2.393, 1.207, 7.289], ["Al", 2.393, 4.418, 7.319], ["Cu", 5.993, 6.657, 7.599], ["Cu", 3.594, 6.657, 7.599], ["Al", 2.394, 8.896, 7.88], ["Al", 4.793, 2.559, 7.961], ["Al", 4.793, 4.995, 9.113], ["Al", 4.793, 8.19, 9.244], ["Cu", 3.591, 0.936, 9.557], ["Cu", 1.196, 0.936, 9.557], ["Al", 2.394, 3.204, 9.71], ["Al", 2.394, 6.396, 9.811], ["Al", 4.793, 2.547, 11.095], ["Al", 2.394, 8.756, 11.117], ["Cu", 1.214, 4.785, 11.339], ["Cu", 3.573, 4.785, 11.339], ["Al", 4.793, 6.986, 11.7], ["Al", 2.394, 0.585, 11.789], ["Al", 2.394, 6.188, 13.396], ["Al", 4.794, 4.594, 13.396], ["Al", 4.793, 1.153, 13.396], ["Cu", 5.993, 8.448, 13.396], ["Cu", 3.594, 8.448, 13.396], ["Sn", 2.394, 3.075, 13.397], ["Al", 2.394, 0.584, 15.003], ["Al", 4.793, 6.985, 15.092], ["Cu", 3.574, 4.784, 15.454], ["Cu", 1.214, 4.784, 15.454], ["Al", 2.394, 8.755, 15.676], ["Al", 4.794, 2.546, 15.699], ["Al", 2.394, 6.395, 16.982], ["Al", 2.394, 3.203, 17.082], ["Cu", 1.196, 0.934, 17.235], ["Cu", 3.592, 0.934, 17.236], ["Al", 4.794, 8.188, 17.548], ["Al", 4.794, 4.994, 17.679], ["Al", 4.794, 2.557, 18.831], ["Al", 2.394, 8.894, 18.913], ["Cu", 5.993, 6.654, 19.194], ["Cu", 3.595, 6.655, 19.194], ["Al", 2.394, 4.416, 19.473], ["Al", 2.394, 1.205, 19.504], ["Al", 4.794, 8.294, 20.732], ["Al", 4.794, 5.081, 20.823], ["Cu", 3.594, 2.837, 21.071], ["Cu", 1.195, 2.837, 21.071], ["Al", 4.794, 0.6, 21.327], ["Al", 2.394, 6.905, 21.426], ["Al", 2.395, 4.481, 22.62], ["Al", 2.395, 1.284, 22.704], ["Cu", 3.594, 8.538, 22.973], ["Cu", 5.995, 8.538, 22.973], ["Al", 4.795, 6.298, 23.237], ["Al", 4.795, 3.101, 23.309]], "upper_crystal": {"fills_the_heights_above_A": 23.917, "vectors_A": [[-4.7997, 0.0, 0.0], [2.3999, -9.4891, 0.0], [2.3999, -3.7956, 1.8978]], "atoms_A": [["Cu", 5.995, 6.635, 19.172], ["Cu", 3.595, 6.635, 19.172], ["Al", 7.195, 10.086, 21.33], ["Al", 4.795, 5.082, 20.81], ["Al", 7.195, 6.895, 21.415], ["Al", 4.795, 8.273, 20.726]]}}, "notes_on_the_results": {"doubts": ["Its disturbed atoms lie in separate layers, or spread over more than 9 Å, so it may include a fault beside the named boundary, and its values are those of the whole."]}, "run_times": ["r²SCAN relaxation between two leads, in our DFT code (114 atoms): 16 s on one H200.", "r²SCAN relaxation of a bicrystal and its third vector, in our DFT code, 2 runs (84 to 168 atoms): 41 to 92 s each on 32 vCPUs (AMD EPYC 9755).", "r²SCAN relaxation of a bicrystal and its third vector, in our DFT code, 2 runs (84 to 168 atoms): 10 to 11 s each on one H100.", "r²SCAN relaxation between two leads, in our DFT code, 2 runs (114 to 228 atoms): 107 to 213 s each on 32 vCPUs (AMD EPYC 9755).", "r²SCAN transmission in our DFT code, 2 runs (162 to 324 atoms): 82 to 465 s each on one H100.", "PBEsol transmission in our DFT code (324 atoms): 386 s on one H100.", "LAK transmission in our DFT code, 2 runs (162 to 324 atoms): 117 to 642 s each on one H100.", "PBEsol transmission in our DFT code, 2 runs (162 atoms): 914 to 1,665 s each on 32 vCPUs (AMD EPYC, AMD EPYC 9755).", "r²SCAN transmission in our DFT code (162 atoms): 4,048 s on 32 vCPUs (Intel Xeon).", "LAK transmission in our DFT code (162 atoms): 2,702 s on 32 vCPUs (AMD EPYC)."]}